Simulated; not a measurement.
{"formula": "Ba3SmRu2O9", "space_group": "P6_3/mmc", "property": "altermagnetism and spin splitting", "method": {"name": "r²SCAN", "program": "our DFT code", "known_error": "Its classing of a given order agreed with a second analysis for all 137 antiferromagnets in our tests, so it is as sure as the calculated order and structure."}, "notes": ["The class leaves out the moments of the 4f electrons that are held in the core, and so holds only while those have no order of their own.", "The remaining notes are on the crystal's structure and ground state.", "Sm is calculated as trivalent, with its 4f electrons held in the core, so their moment and levels are left out. Its PAW file is pslibrary's, regenerated with an added f projector that was set by agreement with VASP.", "Sm's empty 4f level may really lie below the conduction band, and narrow the gap.", "r²SCAN can choose the wrong magnetic order, or give one to a crystal that really has none."], "caution": "The crystal's structure or ground state is in some doubt; see the notes after the results.", "structure": {"cell": {"a": 5.942, "c": 14.7}, "sites": [["Ba", "2b", 0, 0, 0.25], ["Ba", "4f", "1/3", "2/3", 0.1032], ["Sm", "2a", 0, 0, 0], ["Ru", "4f", "1/3", "2/3", 0.6632], ["O", "6h", 0.5108, 0.0216, 0.25], ["O", "12k", 0.1771, 0.3542, 0.5917]], "relaxed_in": "r²SCAN", "starting_structure": "a measured one from the Crystallography Open Database"}, "values": {"is_altermagnet_without_4f_moments": false, "largest_spin_moment_within_a_sphere_without_4f_moments_μB": 1.35, "best_other_order_less_best_altermagnet_meV_per_magnetic_atom": -94}, "ground_state": {"method": "r²SCAN", "program": "our DFT code", "energy_above_hull_meV_per_atom": 0, "magnetic_order_without_4f_moments": "antiferromagnetic"}, "notes_on_the_results": {"notes": ["In the calculated order, spins are parallel out to 2.55 Å, and opposed in 2/3 of the Ru–Ru pairs at 5.90 Å and in 2/3 at 5.94 Å. The real crystal's pattern can be another.", "It isn't an altermagnet, since a translation takes one spin's atoms to the other's, which makes the two spins' bands the same at every k-point. Of the orders that were searched, the best altermagnet lies 94 meV per Ru higher. That compares the best order of each sort on the structure and k-points of the search's rougher runs, and so leaves out what each gains by relaxing.", "The remaining notes are on the crystal's structure and ground state.", "Without a U, the gap in r²SCAN of a compound with moments on an open d shell can be several times too narrow.", "The ground state leaves out spin–orbit coupling, which is strong on Ru, and can change or remove the moments, and with them the order and any gap."]}}